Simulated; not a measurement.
{"material": "K(110) on W-ended WC(0001) (tungsten carbide structure)", "family": "metal films on conducting carbides and nitrides", "design": {"metal": "K(110)", "substrate": "WC(0001):W"}, "interface": "K(110) on W-ended WC(0001) (tungsten carbide structure)", "metal_structure": "bcc", "model": "A clean film on a clean face, at 0 K. It is strained to a common cell with at least six of its atoms to a layer, and never to a smaller one or a multiple of that, even where the two lattices match, so it usually meets the face at many different sites. The work of adhesion is the work to part them, or twice the metal's surface energy if that is less. The contact angle follows from it by the Young–Dupré equation.", "method": "r²SCAN+rVV10 with PAW at 450 eV, in the DFT code. The learned potential PET-MAD searched for the face's reconstruction and the film's placing, and DFT relaxed the lowest that it found, with the ceramic's lower half held and the film's outer layers rigid. There is no dipole correction. Each material's crystal and surface energy, and an insulator's band edges, were calculated once beforehand, and aren't among this design's timed runs.", "check_against_measurements": {"summary": "The work of adhesion was compared with published wetting, mostly read at second hand (Samsonov 1980, Xiao 1996, Nicholas 1998, Frage 2002, and others). Nearly all is of liquid drops, whose works were divided by 0.78, the median ratio of the liquids' measured tensions to the calculated surface energies. Only six pairs on these crystals were scored, too few for a verdict. Changes between Ag, Cu, Co and Ni on TiN were 0.89 J/m² off, against 1.68 for predicting none. The one change of substrate was 2.7 J/m² off, against a single doubtful angle for Co on ZrN, so the least change is supported only for a change of metal. On TiN and TiC, Ag, Cu, Co and Sn came out 0.5 to 1.2 J/m² too high. Pairs that reacted in the laboratory or were disputed were left out, though some are allowed here, such as Co on TiC. The angle was not scored, and the height is unchecked. Those six are all on the rock salt structure. Two that were found later, Cu on Mo₂C and Ag on Ti₂SnC, were missed by 0.1 and 0.2 J/m². The second was calculated to wet fully, so its value is just twice silver's surface energy. The other structures are unchecked, as are films of Sb, Bi and compounds.", "properties": {"work of adhesion": {"bar": "missed, with an error in a change of 1.30 J/m² where at most 0.45 was allowed, on 4 independent changes where 8 were needed", "least_change_taken_as_resolved": "1.5 J/m²"}}}, "work_of_adhesion_J_per_m2": 0.26, "work_to_part_J_per_m2": 1.23, "work_to_part_before_sides_relax_J_per_m2": 1.24, "work_to_part_by_PET_MAD_J_per_m2": 0.93, "given_back_as_sides_relax_J_per_m2": {"film": 0.01, "ceramic": 0.0}, "contact_angle_degrees": 0, "metal_surface_energy_J_per_m2": 0.13, "ceramic_surface_energy_mean_of_both_faces_J_per_m2": 5.39, "first_layer_above_highest_ceramic_atom_angstrom": 3.18, "first_layer_to_nearest_ceramic_atom": {"K–W": {"least_angstrom": 3.21, "mean_angstrom": 3.4, "film_atoms": 6, "film_atoms_near_the_least": 5, "near_means_within_angstrom": 0.35}, "K–C": {"least_angstrom": 4.55, "mean_angstrom": 4.69, "film_atoms": 6, "film_atoms_near_the_least": 6, "near_means_within_angstrom": 0.35}}, "in_the_top_angstrom_of_a_cell_of_the_bare_face": "1 W", "area_angstrom2": 117.1, "film_principal_strains": [0.0182, -0.0358], "angle_as_laid_between_film_shortest_in_plane_bond_and_face_shortest_repeat_degrees": 10.9, "k_mesh": [3, 2, 1], "structure_relaxed_by_PET_MAD": {"cell_angstrom": [[7.267, 7.552, 0.0], [-5.813, 10.069, 0.0], [0.0, 0.0, 32.618]], "elements": ["W", "W", "W", "W", "W", "W", "W", "W", "W", "W", "W", "W", "W", "W", "W", "W", "C", "C", "C", "C", "C", "C", "C", "C", "C", "C", "C", "C", "C", "C", "C", "C", "W", "W", "W", "W", "W", "W", "W", "W", "W", "W", "W", "W", "W", "W", "W", "W", "C", "C", "C", "C", "C", "C", "C", "C", "C", "C", "C", "C", "C", "C", "C", "C", "W", "W", "W", "W", "W", "W", "W", "W", "W", "W", "W", "W", "W", "W", "W", "W", "C", "C", "C", "C", "C", "C", "C", "C", "C", "C", "C", "C", "C", "C", "C", "C", "K", "K", "K", "K", "K", "K", "K", "K", "K", "K", "K", "K", "K", "K", "K", "K", "K", "K", "K", "K", "K", "K", "K", "K"], "positions_angstrom": [[-4.352, 7.55, 12.281], [-2.907, 10.067, 12.264], [-1.451, 12.59, 12.288], [-0.007, 15.102, 12.275], [-2.91, 5.028, 12.287], [-1.449, 7.556, 12.277], [-0.0, 10.069, 12.277], [1.455, 12.579, 12.279], [-1.449, 2.521, 12.271], [0.005, 5.026, 12.284], [1.452, 7.543, 12.291], [2.919, 10.062, 12.273], [0.005, -0.011, 12.287], [1.459, 2.511, 12.293], [2.907, 5.031, 12.263], [4.359, 7.552, 12.29], [2.909, 13.423, 10.9], [-2.906, 8.39, 10.896], [-1.454, 10.912, 10.897], [-0.002, 13.422, 10.897], [4.361, 10.909, 10.897], [-1.455, 5.87, 10.904], [0.004, 8.386, 10.897], [1.456, 10.906, 10.899], [5.814, 8.385, 10.902], [0.006, 3.353, 10.897], [1.452, 5.875, 10.896], [2.907, 8.384, 10.898], [1.456, 15.942, 10.899], [-4.362, 10.909, 10.896], [2.907, 3.351, 10.896], [4.358, 5.877, 10.896], [-4.36, 7.551, 9.47], [-2.907, 10.069, 9.469], [-1.453, 12.586, 9.47], [0.0, 15.103, 9.47], [-2.906, 5.034, 9.472], [-1.453, 7.551, 9.471], [0.0, 10.069, 9.471], [1.453, 12.586, 9.47], [-1.453, 2.516, 9.47], [-0.001, 5.034, 9.471], [1.454, 7.551, 9.47], [2.907, 10.068, 9.47], [-0.001, -0.001, 9.471], [1.454, 2.517, 9.469], [2.906, 5.034, 9.469], [4.36, 7.552, 9.47], [2.907, 13.425, 8.089], [-2.907, 8.391, 8.089], [-1.453, 10.908, 8.089], [0.0, 13.425, 8.089], [4.36, 10.908, 8.089], [-1.453, 5.874, 8.089], [0.0, 8.391, 8.089], [1.453, 10.908, 8.089], [5.813, 8.391, 8.089], [0.0, 3.356, 8.089], [1.453, 5.874, 8.089], [2.907, 8.391, 8.089], [1.453, 15.943, 8.089], [-4.36, 10.908, 8.089], [2.907, 3.356, 8.089], [4.36, 5.874, 8.089], [2.904, 15.105, 6.59], [-2.91, 10.07, 6.59], [-1.456, 12.587, 6.59], [-0.003, 15.105, 6.59], [4.357, 12.587, 6.59], [-1.456, 7.553, 6.59], [-0.003, 10.07, 6.59], [1.45, 12.587, 6.59], [5.81, 10.07, 6.59], [-0.003, 5.036, 6.59], [1.45, 7.553, 6.59], [2.904, 10.07, 6.59], [7.264, 7.553, 6.59], [1.45, 2.518, 6.59], [2.904, 5.036, 6.59], [4.357, 7.553, 6.59], [2.9, 13.426, 5.5], [-2.913, 8.392, 5.5], [-1.46, 10.909, 5.5], [-0.007, 13.426, 5.5], [4.354, 10.909, 5.5], [-1.46, 5.874, 5.5], [-0.007, 8.392, 5.5], [1.447, 10.909, 5.5], [5.807, 8.392, 5.5], [-0.007, 3.357, 5.5], [1.447, 5.874, 5.5], [2.9, 8.392, 5.5], [1.447, 15.944, 5.5], [-4.367, 10.909, 5.5], [2.9, 3.357, 5.5], [4.354, 5.874, 5.5], [6.182, 9.184, 15.488], [5.862, 13.572, 15.505], [4.747, 17.992, 15.437], [10.201, 12.58, 15.405], [9.157, 17.416, 15.506], [1.481, 14.414, 15.474], [3.956, 7.395, 19.527], [3.387, 12.025, 19.494], [2.478, 16.689, 19.58], [7.742, 11.251, 19.599], [6.84, 15.832, 19.574], [6.295, 20.382, 19.476], [6.03, 9.116, 23.369], [5.304, 13.732, 23.369], [4.577, 18.346, 23.369], [9.664, 12.892, 23.369], [8.937, 17.507, 23.369], [0.944, 14.571, 23.369], [4.214, 7.228, 27.118], [3.487, 11.844, 27.118], [2.76, 16.458, 27.118], [7.847, 11.004, 27.118], [7.12, 15.619, 27.118], [6.394, 20.234, 27.118]]}, "structure_relaxed_by_DFT": {"cell_angstrom": [[7.267, 7.552, 0.0], [-5.813, 10.069, 0.0], [0.0, 0.0, 32.618]], "elements": ["W", "W", "W", "W", "W", "W", "W", "W", "W", "W", "W", "W", "W", "W", "W", "W", "C", "C", "C", "C", "C", "C", "C", "C", "C", "C", "C", "C", "C", "C", "C", "C", "W", "W", "W", "W", "W", "W", "W", "W", "W", "W", "W", "W", "W", "W", "W", "W", "C", "C", "C", "C", "C", "C", "C", "C", "C", "C", "C", "C", "C", "C", "C", "C", "W", "W", "W", "W", "W", "W", "W", "W", "W", "W", "W", "W", "W", "W", "W", "W", "C", "C", "C", "C", "C", "C", "C", "C", "C", "C", "C", "C", "C", "C", "C", "C", "K", "K", "K", "K", "K", "K", "K", "K", "K", "K", "K", "K", "K", "K", "K", "K", "K", "K", "K", "K", "K", "K", "K", "K"], "positions_angstrom": [[-4.355, 7.554, 12.272], [-2.911, 10.067, 12.254], [-1.452, 12.591, 12.28], [-0.008, 15.108, 12.269], [-2.909, 5.034, 12.272], [-1.454, 7.56, 12.27], [-0.004, 10.073, 12.271], [1.452, 12.581, 12.273], [-1.456, 2.524, 12.261], [0.002, 5.034, 12.27], [1.45, 7.549, 12.279], [2.912, 10.07, 12.259], [0.002, -0.005, 12.272], [1.452, 2.518, 12.283], [2.906, 5.033, 12.246], [4.359, 7.555, 12.278], [2.904, 13.426, 10.925], [-2.906, 8.389, 10.916], [-1.453, 10.913, 10.922], [-0.0, 13.426, 10.926], [4.361, 10.912, 10.916], [-1.454, 5.874, 10.926], [0.002, 8.393, 10.924], [1.452, 10.908, 10.921], [5.813, 8.39, 10.925], [0.003, 3.357, 10.922], [1.448, 5.878, 10.918], [2.905, 8.388, 10.925], [1.453, 15.941, 10.923], [-4.365, 10.913, 10.922], [2.906, 3.349, 10.922], [4.362, 5.879, 10.917], [-4.361, 7.552, 9.466], [-2.907, 10.07, 9.464], [-1.453, 12.586, 9.468], [0.001, 15.104, 9.467], [-2.907, 5.036, 9.467], [-1.453, 7.552, 9.467], [0.0, 10.07, 9.467], [1.453, 12.587, 9.468], [-1.453, 2.518, 9.466], [-0.001, 5.036, 9.467], [1.453, 7.553, 9.468], [2.906, 10.069, 9.465], [-0.001, 0.0, 9.468], [1.453, 2.518, 9.468], [2.906, 5.035, 9.463], [4.36, 7.553, 9.468], [2.907, 13.425, 8.089], [-2.907, 8.391, 8.089], [-1.453, 10.908, 8.089], [0.0, 13.425, 8.089], [4.36, 10.908, 8.089], [-1.453, 5.874, 8.089], [0.0, 8.391, 8.089], [1.453, 10.908, 8.089], [5.813, 8.391, 8.089], [0.0, 3.356, 8.089], [1.453, 5.874, 8.089], [2.907, 8.391, 8.089], [1.453, 15.943, 8.089], [-4.36, 10.908, 8.089], [2.907, 3.356, 8.089], [4.36, 5.874, 8.089], [2.904, 15.105, 6.59], [-2.91, 10.07, 6.59], [-1.456, 12.587, 6.59], [-0.003, 15.105, 6.59], [4.357, 12.587, 6.59], [-1.456, 7.553, 6.59], [-0.003, 10.07, 6.59], [1.45, 12.587, 6.59], [5.81, 10.07, 6.59], [-0.003, 5.036, 6.59], [1.45, 7.553, 6.59], [2.904, 10.07, 6.59], [7.264, 7.553, 6.59], [1.45, 2.518, 6.59], [2.904, 5.036, 6.59], [4.357, 7.553, 6.59], [2.9, 13.426, 5.5], [-2.913, 8.392, 5.5], [-1.46, 10.909, 5.5], [-0.007, 13.426, 5.5], [4.354, 10.909, 5.5], [-1.46, 5.874, 5.5], [-0.007, 8.392, 5.5], [1.447, 10.909, 5.5], [5.807, 8.392, 5.5], [-0.007, 3.357, 5.5], [1.447, 5.874, 5.5], [2.9, 8.392, 5.5], [1.447, 15.944, 5.5], [-4.367, 10.909, 5.5], [2.9, 3.357, 5.5], [4.354, 5.874, 5.5], [6.266, 8.998, 15.463], [5.736, 13.544, 15.478], [4.791, 18.159, 15.464], [10.123, 12.667, 15.451], [9.124, 17.3, 15.465], [1.398, 14.396, 15.449], [4.019, 7.391, 19.544], [3.384, 12.002, 19.526], [2.567, 16.626, 19.552], [7.749, 11.159, 19.535], [6.926, 15.782, 19.557], [6.296, 20.386, 19.521], [6.028, 9.132, 23.369], [5.301, 13.746, 23.369], [4.574, 18.362, 23.369], [9.661, 12.907, 23.369], [8.934, 17.522, 23.369], [0.941, 14.586, 23.369], [4.211, 7.244, 27.117], [3.484, 11.858, 27.117], [2.758, 16.474, 27.117], [7.844, 11.019, 27.117], [7.118, 15.634, 27.117], [6.391, 20.249, 27.117]]}, "work_of_adhesion_is_capped": "The calculated work to part is larger than the metal's own work of cohesion, so the work of adhesion is the latter. The work to part is the interface's, and a margin of under about 0.1 J/m² doesn't settle which would break first.", "run_times": ["search of a film's placings with PET-MAD (120 atoms): 77 s on 16 vCPUs (AMD EPYC).", "r²SCAN+rVV10 relaxation of a slab, 5 runs (24 to 120 atoms): 45 to 312 s each on 16 vCPUs (Intel Xeon)."]}